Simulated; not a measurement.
{"formula": "Cs2RbOCl", "space_group": "Cmcm", "property": "relaxed structure and formation energy", "method": {"name": "r²SCAN+rVV10", "program": "dft"}, "notes": ["A learned potential took the relaxation's first steps, and DFT finished it. No distortion of lower symmetry was looked for, except any that an order of spins or orbitals brings, so the crystal may be unstable against one.", "The hull is built from a list of measured and predicted phases of these elements, in the same method. Most of those were relaxed by a learned potential and then loosely by DFT, which in a few left the potential's cell as it was.", "The formation energy is relative to bcc Cs, bcc Rb, O₂ molecules and Cl₂ molecules.", "Our list of phases has no other structure of this formula, so none was compared.", "The gap in r²SCAN+rVV10 is typically 20 to 30% too narrow, by our tests."], "values": {"formation_energy_eV_per_atom": -1.622, "energy_above_hull_meV_per_atom": 25, "cohesive_energy_eV_per_atom": 2.93, "band_gap_eV": 1.56, "gap_is_direct": false, "least_direct_gap_eV": 1.66, "density_g_per_cm3": 4.12, "volume_Å3_per_atom": 32.5, "magnetic_order": "none", "dimensions_of_bonding": 3, "is_polar": false, "nearest_neighbours_Å": {"Rb–O": 2.8, "Cs–O": 2.88, "Rb–Cl": 3.25}, "neighbours": {"Cs": "2 O at 2.88 Å (95° apart) and 3 Cl (1 at 3.50 and 2 at 3.60 Å) [CsO₂Cl₃ square pyramid]", "Rb": "2 O at 2.80 Å (141° apart) and 2 Cl at 3.25 Å [RbO₂Cl₂, with angles of 81, 105 and 141°]", "O": "2 Rb at 2.80 Å and 4 Cs at 2.88 Å", "Cl": "2 Rb at 3.25 Å and 6 Cs (2 at 3.50 and 4 at 3.60 Å)"}, "shortest_distances_of_other_pairs_Å": {"Cs–Cs": 3.88, "Cs–Rb": 3.91}, "lowest_mixture_of_other_formulas": [{"formula": "Cs3OCl", "space_group": "Pnma", "share_of_atoms": 0.667, "formation_energy_eV_per_atom": -1.672, "structure_is_from": "the Materials Project"}, {"formula": "Rb3OCl", "space_group": "Pnma", "share_of_atoms": 0.333, "formation_energy_eV_per_atom": -1.596, "structure_is_from": "the Materials Project"}], "energy_above_that_mixture_meV_per_atom": 25}, "structure": {"cell": {"a": 4.241, "b": 14.531, "c": 10.546}, "sites": [["Cs", "8f", 0, 0.371, 0.0482], ["Rb", "4c", 0, 0.0642, 0.25], ["O", "4a", 0, 0, 0], ["Cl", "4c", 0, 0.734, 0.25]], "relaxed_in": "r²SCAN+rVV10", "before_relaxation": {"source": "a calculated one from the Alexandria database", "space_group": "Cmcm", "cell": {"a": 4.388, "b": 15.108, "c": 10.732}, "sites": [["Cs", "8f", 0, 0.375, 0.0491], ["Rb", "4c", 0, 0.0673, 0.25], ["O", "4a", 0, 0, 0], ["Cl", "4c", 0, 0.7307, 0.25]]}}, "notes_on_the_results": {"notes": ["No moments survive from a start with parallel spins.", "The band gap is indirect, from the zone-boundary point k = (0.5, 0.5, 0) to Γ. The least direct gap lies at Γ. Here k is in the reciprocal axes of the conventional cell."], "on_the_method": {"known_error": "On compounds with a large volume per atom in our tests, it missed measured formation enthalpies by 0.06 eV per atom and volumes by 1.7% on average. Its competing phases and elements may have used any of our builds. Put on one zero, their energies agreed within 0.13 meV per atom in nine of ten, but about one magnetic run in fifty ended in another state."}}, "run_times": {"relaxation_and_ground_state": ["The learned potential PET-MAD, first guess at the structure, which DFT may not use (10 atoms): 15 s on 4 vCPUs (Intel Xeon).", "r²SCAN+rVV10 single point, 2 runs (10 atoms): 12 s (144 k-points) and 18 s (48 k-points, spin-polarised) on 4 vCPUs.", "r²SCAN+rVV10 relaxation (10 atoms, 48 k-points, 5 steps): 5 s on 16 vCPUs (AMD EPYC).", "r²SCAN+rVV10 single point with band energies (10 atoms, 48 k-points, bands at 52 k-points): 4 s on 16 vCPUs (AMD EPYC).", "r²SCAN+rVV10 single point with band energies (10 atoms, 48 k-points, bands at 20 k-points): 14 s on 4 vCPUs (Intel Xeon).", "Together these used 6.3 vCPU-minutes."]}}